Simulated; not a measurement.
{"formula": "CsTlI4", "space_group": "P2_1/c", "property": "effective masses", "method": {"name": "r²SCAN+rVV10 without spin–orbit coupling or phonons, as the bare bands' conductivity masses, averaged over each edge's carriers at 300 K", "program": "The DFT code and BoltzTraP2 26.3.1", "known_error": "Without spin–orbit coupling, masses in compounds of Tl, Pb, Bi, Po or At can be far off, and in our tests on two lead chalcogenides were about four times the measured ones or more."}, "notes": ["A carrier's mass is the harmonic mean over directions.", "The distance to the next band is the least at one k-point, among the states within 0.1 eV of the edge.", "Spin–orbit coupling on its heavy atoms can change the masses markedly.", "Values are capped at 50 mₑ. A heavier mass is only rough, and the interpolation's noise can make it far too light.", "Coordinates of k are in the reciprocal axes of the conventional cell.", "The remaining notes are on the crystal's structure and ground state.", "The gap of a halide in r²SCAN+rVV10 is typically 25 to 35% too narrow, by our tests.", "With spin–orbit coupling a gap in r²SCAN+rVV10 is usually too narrow, so it needn't be nearer the real one than the gap without."], "caution": "Some of these results are doubtful; see the notes after them.", "values": {"electron_mass_mₑ": 0.75, "electron_masses_by_direction_mₑ": {"at 5° from the normal to the ab plane": 0.41, "at 5° from a": 0.97, "along b": 1.9}, "electron_density_of_states_mass_mₑ": 0.85, "effective_density_of_conduction_states_at_300_K_per_cm3": 2e+19, "conduction_bottom_at": "zone-boundary point k = (0.5, 0, 0)", "distance_to_the_next_conduction_band_eV": 0.0, "hole_mass_mₑ": 1.4, "hole_masses_by_direction_mₑ": {"along c": 0.5, "along b": 7.6, "normal to the bc plane": "over 50"}, "hole_density_of_states_mass_mₑ": 3.9, "effective_density_of_valence_states_at_300_K_per_cm3": 2e+20, "valence_top_at": "zone-boundary point k = (0.5, 0, 0)", "distance_to_the_next_valence_band_eV": 0.0}, "structure": {"cell": {"a": 7.224, "b": 18.66, "c": 8.445, "beta": 104.43}, "sites": [["Cs", "4e", 0.1898, 0.1322, 0.2902], ["Tl", "4e", 0.1876, 0.6276, 0.7965], ["I", "4e", 0.209, 0.1564, 0.7931], ["I", "4e", 0.2758, 0.5459, 0.0857], ["I", "4e", 0.2768, 0.5441, 0.5521], ["I", "4e", 0.3492, 0.7367, 0.3635]], "relaxed_in": "r²SCAN+rVV10", "starting_structure": "a calculated one from the Materials Project"}, "ground_state": {"method": "r²SCAN+rVV10", "program": "dft", "energy_above_hull_meV_per_atom": 24, "magnetic_order": "none"}, "notes_on_the_results": {"notes": ["Holes, whose edge lies at the zone-boundary point k = (0.5, 0, 0): 0.50 mₑ along c, 7.62 along b and over 53 normal to the bc plane, with a harmonic mean of 1.40. Their density-of-states mass, with all bands and valleys, is 3.94 mₑ. At the edge's own wavevector, the next band lies 0.06 eV lower. Among the states within 0.1 eV of the edge, that vertical distance falls to zero.", "With spin–orbit coupling the valence top is at Γ, so the holes' masses may differ from these.", "The remaining notes are on the crystal's structure and ground state.", "The ground state's band edges weren't searched for again with spin–orbit coupling, so its gap with that may be too wide."]}, "run_times": {"this_property": ["r²SCAN+rVV10 single point with band energies, 7 runs (24 atoms, 10 k-points): from 11 s (bands at 1 k-point) to 2.9 min (bands at 320 k-points) on 16 vCPUs, summing to 11 min.", "BoltzTraP2, band interpolation and Boltzmann transport (24 atoms, 13 bands, 437 irreducible k-points): 14 s on 4 vCPUs (AMD EPYC).", "Together these used 2.9 vCPU-hours."]}}